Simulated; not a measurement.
{"compound": "Sc(C5HMe4)2(allyl)", "formula": "C21H31Sc", "g_per_mol": 328.4, "ligands_with_charges_guessed_from_their_bond_lengths": {"C5HMe4": "Cc1c(C)c(C)[cH-]c1C, bound by 5 C", "allyl": "C=C[CH2-], bound by 3 C"}, "crystal": "The start is a measured structure (at 153 K, Selvan Demir et al., 2010, doi:10.1021/ja102681w; COD 4102821). As it's used here, it's in P2_1/c and is made of molecules, with 4 C21H31Sc in a primitive cell.", "method": "Plane-wave PAW DFT in VASP 6.6.1, at 520 eV, without spin–orbit coupling. rev-vdW-DF2 relaxed the crystal, with its cell and in its starting symmetry unless a mode at Γ proved clearly unstable, and the free molecule. r²SCAN-D4, r²SCAN+rVV10 and, in all but the dearest crystals, PBE0-D4 are single points on those structures. The compound is taken to stay this crystal and to evaporate whole: melting, other crystal forms, the loss of a ligand and decomposition weren't calculated, so a value doesn't show that it can be sublimed. Each molecule is in a cube that keeps it over 9 Å from its images, with a dipole correction. The crystal's k-mesh is 2×2×1 for its energies, in a primitive cell of 8.7×14.0×14.6 Å, and repeats over at least 10.5 Å for its relaxation. PBE0's exact exchange is cut off at 7 Å in both phases. No larger or smaller molecule was tried in the vapour. Its vibrations weren't calculated, so it has no vapour pressure, and the crystal's stability is untested.", "known_errors": ["In a check against measurements, rev-vdW-DF2 met our marks for enthalpies and temperatures, but missed our mark for changes between like compounds. They're mostly halides, carbonyls, cyclopentadienyls and β-diketonates, with no amide or alkoxide. Some vibrations, single points and gases' shapes were redone after its first scores.", "On 69 measured crystals the enthalpy's mean error was 13% in rev-vdW-DF2, 13% in r²SCAN-D4, 19% in r²SCAN+rVV10 and 11% in PBE0-D4, with biases of +8%, +3%, +17% and +3%. Part of that is the measurements', as two of one compound differ by 13% on average, in the 39 that have several. In rev-vdW-DF2 the change between 92 like pairs was off by 14 kJ/mol (81% of its mean size), with the right sign in 40 of the 53 changes of 10 kJ/mol or more.", "On 29, the kelvins at which a measured pressure is reached were off by 8%, 12%, 8% and 12%, in that order of methods, and the pressures by a mean 1.0, 1.6, 1.0 and 1.7 powers of ten. For the 16 metal-organics, hypothetical packings included, log10 of the calculated pressure over the measured one averaged +1.2, +1.9, +0.1 and +2.4, and 9 M(acac)3's entropies of sublimation were 12 to 20% too high, which r²SCAN+rVV10's high enthalpies offset.", "Hypothetical packings were off by 24% in 25 enthalpies and 15% in 6 temperatures, in rev-vdW-DF2. The worst temperature, ZrBr4's, was off by -44%.", "A second DFT program, our DFT code, repeated 44 early crystals' static energies on the same structures. It differed by a mean 1.5% in r²SCAN+rVV10, but was always lower in rev-vdW-DF2: by 4 to 7% for compounds with carbon, and by up to 18% for halides.", "In small crystals, 680 eV (six tested) or finer grids (five) moved the static energies by 0.6% at most. Another 3 Å on the least vacuum and the mesh's least repeat (eleven) moved them by up to 0.3%, or 2% in SbI3. A larger cell for the vibrations moved six crystals' entropies by up to 1.6%, and their lowest optical modes by up to 7%, but in 39 whose first cell had forces of over 0.04 eV/Å it moved the entropy by up to 6%, and in 17 of those a low mode by 10 to 58%. ", "For a random 30 early molecules of over 35 atoms, a longer search of the gas's shapes, from another seed, gained at most 0.6 kJ/mol (0.3% of the static energy). "], "spin": {"net_unpaired_electrons": "0", "about": "No other spin of the crystal's own molecule was calculated."}, "sublimation": [{"change": "Sc(C5HMe4)2(allyl), crystal → Sc(C5HMe4)2(allyl), gas", "static_energy_kJ_per_mol": {"rev-vdW-DF2": 128.8, "r²SCAN-D4": 111.9, "r²SCAN+rVV10": 132.3, "PBE0-D4": 104.8, "range": "27.5 kJ/mol, 23% of their mean size"}, "enthalpy_at_298_K_kJ_per_mol_guessed_as_2RT_less": {"rev-vdW-DF2": 123.8, "r²SCAN-D4": 106.9, "r²SCAN+rVV10": 127.4, "PBE0-D4": 99.9, "range": "27.5 kJ/mol, 24% of their mean size"}}], "parts_of_the_first_static_energy_kJ_per_mol": {"parting_the_rigid_molecules_in_rev-vdW-DF2": 137.5, "their_relaxing_in_the_gas_in_rev-vdW-DF2": -8.7, "the_D4_term_of_r²SCAN-D4": 77.0, "the_D4_term_of_PBE0-D4": 122.3}, "in_rev-vdW-DF2": {"mean_bonds_Å": {"measured": {"Sc–C": 2.498}, "relaxed_crystal": {"Sc–C": 2.498}, "gas": {"Sc–C": 2.498}}, "crystal": {"density_g_per_cm3": 1.219, "short_contacts_between_molecules_Å": {"C···H": 2.73, "H···H": 2.21, "C···C": 3.54}, "space_group": "P2_1/c", "hall_symbol": "-P 2ybc", "cell_Å_and_degrees": [8.737, 14.609, 16.271, 90.0, 120.498, 90.0], "fractional_sites": "Sc 0.9996 0.6952 0.7690; C 0.6633 0.5359 0.6702; C 0.3515 0.5393 0.8639; C 0.3411 0.8058 0.9685; C 0.6551 0.8058 0.7873; C 0.8015 0.5921 0.5310; C 0.2292 0.5984 0.6536; C 0.2146 0.6192 0.0140; C 0.7883 0.6171 0.8975; C 0.1555 0.8051 0.7211; C 0.8250 0.8020 0.6336; C 0.9894 0.7890 0.6401; C 0.0063 0.5298 0.7888; C 0.9976 0.8276 0.8659; C 0.8545 0.5480 0.6981; C 0.1618 0.5511 0.7854; C 0.1519 0.7755 0.9267; C 0.8449 0.7746 0.8439; C 0.9164 0.5782 0.6365; C 0.1060 0.5804 0.6905; C 0.0952 0.6895 0.9432; C 0.9048 0.6888 0.8916; H 0.6512 0.4922 0.7218; H 0.5962 0.6014 0.6657; H 0.5858 0.5038 0.5992; H 0.3589 0.5003 0.9236; H 0.4294 0.5019 0.8385; H 0.4214 0.6051 0.8928; H 0.4142 0.7662 0.9414; H 0.3472 0.8783 0.9519; H 0.4157 0.7984 0.0469; H 0.5695 0.7581 0.7292; H 0.6454 0.8732 0.7547; H 0.5963 0.8124 0.8333; H 0.8758 0.6211 0.4991; H 0.7471 0.5257 0.4952; H 0.6872 0.6371 0.5123; H 0.2748 0.5332 0.6386; H 0.3489 0.6357 0.7062; H 0.1661 0.6381 0.5868; H 0.2158 0.6266 0.0820; H 0.3527 0.6264 0.0302; H 0.1722 0.5487 0.9892; H 0.7746 0.6280 0.9608; H 0.6536 0.6182 0.8344; H 0.8418 0.5476 0.9036; H 0.1707 0.8578 0.7723; H 0.2756 0.7860 0.7204; H 0.8094 0.8544 0.6767; H 0.7038 0.7807 0.5690; H 0.9887 0.7490 0.5828; H 0.0037 0.5013 0.8499; H 0.9965 0.8969 0.8405"}, "gas": {"Sc(C5HMe4)2(allyl)": {"search": "The learned potential OrbMol-v2 relaxed 40 shaken starts, with any groups turned, and no other isomer tried. DFT relaxed the shape that it has in the crystal's start, and the potential's lowest. The second ended lower, by 3.8 kJ/mol. One ring was then turned halfway to its next atom and it was relaxed again, which gained under 0.3 kJ/mol, if anything.", "ligand_atoms_at_bonding_distance": "Sc has 13 C", "dipole_D": 0.95, "structure_Å": "Sc -0.152 -0.084 -0.035; C 1.856 -1.298 2.580; C 2.346 -0.199 -2.451; C 1.383 2.274 2.166; C -0.743 2.343 -2.534; C 0.437 -3.573 0.954; C 0.691 -2.888 -2.180; C -1.739 1.956 2.519; C -3.084 2.118 -0.357; C -1.984 -0.942 -1.480; C -2.107 -1.175 0.998; C -2.004 -1.689 -0.299; C 2.265 -0.418 0.150; C 0.658 2.218 -0.346; C 1.697 -1.319 1.088; C 1.902 -0.829 -1.163; C 0.399 2.089 1.049; C -0.572 2.176 -1.052; C 1.005 -2.326 0.351; C 1.131 -2.024 -1.039; C -1.011 1.965 1.208; C -1.613 2.029 -0.086; H 2.457 -0.438 2.905; H 0.887 -1.253 3.110; H 2.363 -2.212 2.935; H 2.793 0.791 -2.275; H 3.108 -0.818 -2.957; H 1.516 -0.068 -3.167; H 1.190 1.599 3.015; H 2.417 2.108 1.831; H 1.331 3.304 2.561; H -1.435 1.603 -2.968; H 0.222 2.241 -3.052; H -1.143 3.342 -2.778; H -0.155 -4.152 0.229; H 1.248 -4.236 1.306; H -0.206 -3.365 1.825; H 1.456 -3.651 -2.413; H 0.531 -2.300 -3.096; H -0.244 -3.428 -1.965; H -1.840 2.981 2.919; H -1.210 1.364 3.283; H -2.755 1.546 2.426; H -3.302 2.062 -1.434; H -3.666 1.323 0.139; H -3.488 3.080 0.004; H -2.524 0.002 -1.545; H -1.795 -1.449 -2.428; H -2.660 -0.252 1.182; H -2.026 -1.853 1.850; H -1.678 -2.731 -0.380; H 2.878 0.447 0.394; H 1.640 2.351 -0.799"}}}, "run_times": ["r²SCAN single point on a molecule, to choose its spin, in VASP (53 atoms): 66 s on 16 vCPUs (AMD EPYC).", "rev-vdW-DF2 relaxation of a crystal and its cell in VASP (212 atoms): 1,835 s on 32 vCPUs (AMD EPYC).", "single points on a crystal, up to r²SCAN+rVV10, in VASP (212 atoms): 1,276 s on 32 vCPUs (Intel Xeon).", "single points on a crystal, up to PBE0, in VASP (212 atoms): 4,772 s on 32 vCPUs (Intel Xeon).", "rev-vdW-DF2 single point on a molecule in its crystal's shape, in VASP (53 atoms): 111 s on 16 vCPUs (AMD EPYC).", "a search of a molecule's shapes, with the learned potential OrbMol-v2 (53 atoms): 405 s on 8 vCPUs (AMD EPYC).", "rev-vdW-DF2 relaxation of a molecule in VASP, 3 runs (53 atoms): 892 to 1,580 s each on 16 vCPUs (AMD EPYC).", "single points on a molecule, up to r²SCAN+rVV10, in VASP (53 atoms): 371 s on 16 vCPUs (Intel Xeon).", "single points on a molecule, up to PBE0, in VASP (53 atoms): 554 s on 16 vCPUs (AMD EPYC)."]}